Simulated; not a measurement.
{"formula": "C8H10N4NiO6", "space_group": "P2_1/c", "property": "Bader charges", "method": {"name": "r²SCAN+rVV10, with Bader's analysis of the density", "program": "our DFT code", "known_error": "In our tests on over 100 crystals, our DFT code's and VASP's mean charges of an element differed by 0.01 e in the median, and by about 0.3 e at most, in perchlorates, where our DFT code's match a calculation with all the electrons."}, "notes": ["Sites are numbered by element in the order of the structure's list, and are given only where an element's atoms differ by 0.05 e or more.", "A Bader charge is not an oxidation state: in a salt it's usually smaller, and in an alloy it also counts how the atoms share the space.", "Our own script averages the atoms' charges, and gives any maximum of the density on a bond between two like atoms of a non-metal or metalloid to those atoms.", "The remaining notes are on the crystal's structure and ground state.", "Without a U, the gap in r²SCAN+rVV10 of a compound with moments on an open d shell can be several times too narrow.", "r²SCAN+rVV10 can choose the wrong magnetic order, or give one to a crystal that really has none."], "caution": "The crystal's structure or ground state is in some doubt; see the notes after the results.", "structure": {"cell": {"a": 5.031, "b": 11.209, "c": 9.095, "beta": 99.14}, "sites": [["Ni", "2a", 0, 0, 0], ["C", "4e", 0.014, 0.2423, 0.9101], ["C", "4e", 0.0689, 0.6383, 0.086], ["C", "4e", 0.2147, 0.1822, 0.833], ["C", "4e", 0.2485, 0.638, 0.9861], ["O", "4e", 0.2482, 0.071, 0.8616], ["O", "4e", 0.2885, 0.0256, 0.1863], ["O", "4e", 0.3411, 0.2402, 0.7495], ["N", "4e", 0.1094, 0.675, 0.4992], ["N", "4e", 0.2667, 0.7508, 0.9378], ["H", "4e", 0.0091, 0.5637, 0.1477], ["H", "4e", 0.3107, 0.1105, 0.214], ["H", "4e", 0.3595, 0.568, 0.9417], ["H", "4e", 0.3812, 0.7238, 0.3605], ["H", "4e", 0.4658, 0.5079, 0.6741]], "relaxed_in": "r²SCAN+rVV10", "starting_structure": "a measured one from the Crystallography Open Database"}, "values": {"mean_charges_e": {"Ni": 1.34, "C": 0.66, "O": -1.26, "N": -0.79, "H": 0.42}, "charges_of_unlike_sites_e": {"C1": 0.48, "C2": -0.02, "C3": 1.74, "C4": 0.42, "N1": -0.75, "N2": -0.84, "H1": 0.14, "H2": 0.64, "H3": 0.13, "H4": 0.53, "H5": 0.64}, "mean_basin_volumes_Å3": {"Ni": 9.0, "C": 8.9, "O": 15.6, "N": 11.4, "H": 3.3}}, "ground_state": {"method": "r²SCAN+rVV10", "program": "our DFT code", "energy_above_hull_meV_per_atom": 164, "magnetic_order": "ferromagnetic", "kind_of_order_is_decided_in_this_method": false}, "notes_on_the_results": {"notes": ["The remaining notes are on the crystal's structure and ground state.", "The magnetic order is undecided, since the lowest states are too close to rank with confidence."]}, "run_times": {"this_property": ["Our DFT code, r²SCAN+rVV10 single point with Bader charges (58 atoms, 84 k-points, spin-polarised): 2.4 min on 16 vCPUs (Intel Xeon)."]}}